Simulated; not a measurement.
{"formula": "MgPd5Zn6", "space_group": "Immm", "property": "optical response and colour of a metal", "method": {"name": "r²SCAN", "program": "dft", "known_error": "In our tests on 21 metals, its reflectance near 633 nm missed the measured one by 4 percentage points in the median, but by 19 to 28 in copper, TiN and AuAl₂, and in an earlier test by 38 in VN."}, "notes": ["The spectrum is that of independent particles, without local fields or spin–orbit coupling. The free electrons' damping isn't calculated, but taken as 0.1 eV. The transitions between bands are smeared by 0.1 eV, and their lifetimes, which would smooth peaks and dips, are left out.", "A reflectance is a flat surface's at normal incidence, and the colour is that of its mirror reflection in daylight. They and ε are means over polarisations. The film is free-standing and has that mean ε, and the sunlight is AM1.5G. The sphere is far smaller than the wavelength, and a value for a range is a mean over photon energy.", "The lowest plasmon is taken as the first energy at which ε₁ rises through zero with an ε₂ under 2, or under 5 if that zero is sharp. The strongest peak of energy loss can lie far higher. Over 8 eV ε₁ often grazes zero, so the plasmon can be many eV wide, and another zero could have counted. Its energy hasn't been tested against measurement."], "caution": "The crystal's structure or ground state is in some doubt; see the notes after the results.", "values": {"unscreened_plasma_energy_of_free_electrons_eV": 6.21, "least_unscreened_plasma_energy_over_polarisations_eV": 5.26, "polarisation_of_plasmon_and_onset": "along b", "lowest_plasmon_eV": 10.82, "interband_onset_eV": null, "reflectance_percent": {"450 nm": 41, "550 nm": 59, "633 nm": 74, "650 nm": 75}, "permittivity_at_633_nm": {"ε1": -11, "ε2": 7.4}, "interband_ε2": {"0.5 eV": 93, "0.75 eV": 40, "1 eV": 22, "1.25 eV": 19, "1.5 eV": 12, "2 eV": 6.7, "3 eV": 8.0, "5 eV": 6.5}, "plasmonic_quality_−ε1/ε2_at_633_nm": 1.4, "colour_CIELAB": {"L*": 82, "a*": 6, "b*": 18, "C*": 19}, "sunlight_absorbed_by_an_opaque_piece_percent": 28, "daylight_through_a_10_nm_film_percent": 47, "width_of_hyperbolic_range_eV": 0.0, "absorption_of_a_small_sphere_in_water_um2_per_um3": {"400 to 700 nm": 29, "700 to 1350 nm": 3.0}, "mean_interband_ε2_from_800_to_2500_nm": 31}, "structure": {"cell": {"a": 4.076, "b": 6.976, "c": 12.099}, "sites": [["Mg", "2a", 0, 0, 0], ["Pd", "2d", 0.5, 0, 0.5], ["Pd", "4i", 0, 0, 0.326], ["Pd", "4j", 0.5, 0, 0.1507], ["Zn", "4h", 0, 0.2261, 0.5], ["Zn", "8l", 0, 0.264, 0.1734]], "relaxed_in": "r²SCAN", "starting_structure": "a calculated one from the Alexandria database"}, "ground_state": {"method": "r²SCAN", "program": "dft", "energy_above_hull_meV_per_atom": 32, "magnetic_order": "none"}, "notes_on_the_results": {"notes": ["The free electrons' plasma energy is 6.21 eV (6.0 along a, 7.2 along b and 5.3 along c). The plasmon is given for light polarised along b, where the crystal conducts best. With the transitions between bands, the lowest plasmon lies at 10.82 eV, where that polarisation's ε₁ rises through zero and ε₂, with the free electrons' part, is 1.9.", "Up to 8 eV, the mean ε₂ of the transitions between bands has a local peak of 8.7 at 3.3 eV. For light polarised along b, the ε₂ of the transitions between bands is already over 1 at 0.3 eV, the lowest energy that is looked at, so no onset is given. A clear window, in which it stays under 1 just above the plasmon, is looked for only where the plasmon lies under 5 eV.", "At 633 nm, by axis, ε is −9.6 + 5.7i along a, −13 + 5.8i along b and −8.9 + 11i along c. Depending on the polarisation, it reflects 74% along a, 82% along b and 65% along c, a contrast of 17 points.", "The absorption of a small sphere of it in water has no strong, clear peak between 0.5 and 5 eV, but rises to 72 μm² per μm³ by 5 eV. The sphere's plasmon needs ε₁ near −3.5 and a small ε₂.", "From 3.97 eV to 4.55 eV, ε₁ is negative for one polarisation and positive for another, and that is the widest of several such stretches. But to count as hyperbolic it has to be larger in size than ε₂ in both, and no such range is 0.05 eV wide. Within that stretch it comes nearest at 4.20 eV, where ε is 0.92 + 7.2i along a, −1.4 + 6.5i along b and 0.73 + 7.4i along c.", "The remaining notes are on the crystal's structure and ground state.", "The crystal's relaxation moved far from the starting structure."]}, "run_times": {"this_property": ["r²SCAN single point with independent-particle optics (12 atoms, 432 k-points, 168 bands, k·p interpolation between the k-points): 2.0 min on 4 vCPUs (AMD EPYC)."]}}